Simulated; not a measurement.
{"what": "The least recoil energy that knocks SiF off a surface, as in sputtering and in the ion step of plasma atomic layer etching", "surface": "Si(100)-(2×1), with one F on each dimer atom", "kick": "It's given to the group SiF, led by its Si, along the outward normal. All its atoms get the same velocity, whereas a real collision usually hits one. Of a recoil of the Si alone, only 60% would be the motion of the group as a whole, so its threshold could be quite different.", "series": "Other records change the material, its ending, the modifier, its coverage, the kicked atoms or the angle.", "method": "Born–Oppenheimer molecular dynamics in plane-wave PAW DFT, with r²SCAN in VASP, a cutoff of 400 eV and no dipole correction. It has a shifted 2×2 mesh, Gaussian smearing of 0.08 eV, whose free energy it follows, and the PAW files F, H and Si.", "search": "The kicked atoms are given one common velocity, and the rest start still, at 0 K. Velocity Verlet moves them on VASP's forces, with no thermostat and a time step that keeps each move under about 0.1 Å. As bonds stretch, the electrons are solved again from spin-polarised starts, and a lower state is taken. A trial near the threshold then goes back to about where that state became the lower. The energy that it still gains is added to the outward motion of the kicked atoms and their ligands. A trial ends once the leading atom has turned back, or has come clear, with whatever it carries, by 2.5 Å more than the covalent radii's sum and at least 4 Å, or by 0.8 Å less once it's over the whole slab and pulled by under 0.2 eV/Å. One that does neither in 1.6 ps or 700 steps, or that nears the slab's next image, counts as not leaving. One that is clear counts as leaving if it has energy to spare. That is its kinetic energy along the normal, less the binding that remains and the numerical drift of the total energy, of which a hot molecule, or one with atoms that weren't kicked, is charged only its rise's share. The binding comes from the slab and the fragment calculated apart, each neutral and as it stands. Kicks are tried until one that takes it off and one that doesn't lie within 6%. That assumes that a stronger kick never does less, which can fail where the atom runs into others or can take them with it. Where that seemed likely, a weaker kick was tried too.", "limits": "This is one site and one direction, and counts only the first flight. What leaves is taken to be neutral, and the electrons stay in their lowest state that was found. Their total spin is free to change, which a real flight may be too quick for, and would then cost more. There are no vibrations, which would spread the threshold, and no spin–orbit coupling, which would lower it for a heavy open-shell atom. It isn't the ion energy at which sputtering begins, since an ion passes on only part of its energy, and that has to be turned outwards.", "check_against_measurements": "Three thresholds in r²SCAN were checked against electron-beam damage. A threshold's largest part is the energy to free an atom, which was checked by 24 elements' cohesive energies, without zero-point or spin–orbit terms. In r²SCAN those are a mean of 0.36 eV (6%) off, and the differences between elements 0.51 eV (25%), of which 94% have the right sign. The three thresholds meet the marks that were set beforehand, but those differences miss theirs, of 20%, so a comparison between elemental solids is rough. Si's own cohesive energy is 4.67 eV, 0.2% over its sublimation enthalpy at 298 K (CODATA, 1989). Its bonds to other elements weren't checked.", "slab": "F₈H₁₆Si₅₆, over 118 Å². The slab was cut from the bulk crystal, with 7 atomic layers and an H-capped back. The lowest 2 layers and their H are held. Its lattice is r²SCAN+rVV10's, from our DFT code. Its free atoms were relaxed in r²SCAN in VASP, to a largest force of 0.04 eV/Å.", "threshold_in_r²SCAN": {"eV": 8.19, "between_eV": [8.107, 8.553], "found": "where the spare energy vanishes, by interpolation", "the_Si_leaves_just_above_it_as": "SiF", "ratio_to_the_frozen_removal_energy": 1.31}, "the_kicked_atoms": {"about": "In r²SCAN, before the kick. Bonds are judged by distance, up to 1.25 times the covalent radii's sum, but none is counted between a compound's cations, and only one for an H on a non-metal. Bader's charges scatter by about 0.1 e between like atoms, and divide a bond between the host's own atoms unreliably.", "kicked_mass_Da": 47.1, "depth_of_the_Si_under_the_highest_atom_Å": 1.51, "bonds_to_the_rest_Å": {"Si–Si": [2.35, 2.35, 2.42]}, "bonds_within_the_group_Å": {"Si–F": [1.61]}, "Bader_charges_e": {"the_kicked_Si": 0.82, "the_whole_group": -0.03, "mean_of_the_atoms_that_hold_it": {"Si": 0.26}}, "the_slab's_gap_on_these_k_points_eV": 1.44}, "frozen_removal_energy": {"about": "The energy to take the kicked atoms far away with every atom frozen, theirs and the slab's, as single points on the r²SCAN structure. The slab and the free atoms are each neutral, and each the lowest that a few starting spins led to. The other methods start from r²SCAN's electronic states, and only rVV10 has long-range dispersion. Nothing relaxes, so it's more than a desorption energy.", "eV": {"r²SCAN": 6.23, "r²SCAN+rVV10": 6.41, "PBEsol": 6.13, "RPBE": 5.46, "HSE06": 6.29}, "the_methods": "agree that it costs energy", "spread_eV": 0.94, "spread_%_of_r²SCAN's": 15.2, "moments_in_r²SCAN_μB": {"free SiF": 1, "the slab that is left": 1.0}}, "trials_in_r²SCAN": [{"kick_eV": 8.107, "outcome": "SiF comes clear, but would fall back", "after_fs": 177, "steps_calculated": 71, "highest_rise_of_the_group's_centre_Å": 4.33, "kinetic_energy_along_the_normal_eV": 0.26, "binding_that_remains_eV": 0.27, "spare_eV": -0.09, "gained_by_changes_of_spin_state_eV": 0.02, "drift_of_the_total_energy_%_of_the_kick": 1.3}, {"kick_eV": 8.553, "outcome": "SiF leaves", "after_fs": 138, "steps_calculated": 61, "highest_rise_of_the_group's_centre_Å": 4.29, "kinetic_energy_along_the_normal_eV": 0.87, "binding_that_remains_eV": 0.41, "spare_eV": 0.39, "gained_by_changes_of_spin_state_eV": 0.03, "drift_of_the_total_energy_%_of_the_kick": 1.1}, {"kick_eV": 9.023, "outcome": "SiF leaves", "after_fs": 127, "steps_calculated": 60, "highest_rise_of_the_group's_centre_Å": 4.32, "drift_of_the_total_energy_%_of_the_kick": 1.0}], "the_slowest_flight_that_left": {"about": "In r²SCAN, after the kick of 8.553 eV. The rise, the kinetic energy and the pull are along the normal, for the centre of mass of the kicked atoms with any ligands that hung on them, less any that have broken away. Their moment is that within the PAW spheres, which hold only part of it.", "columns": ["fs", "rise_Å", "kinetic_energy_eV", "the_cell's_potential_energy_eV", "pull_back_eV_per_Å", "moment_μB"], "rows": [[8.97, 0.52, 7.55, 0.99, 3.48, 0.0], [18.77, 1.03, 5.41, 2.93, 4.63, 0.0], [30.52, 1.52, 3.48, 4.58, 2.24, 0.17], [45.05, 2.03, 2.64, 5.27, 1.12, 0.13], [60.59, 2.51, 2.14, 5.59, 1.08, 0.0], [80.0, 3.05, 1.59, 6.03, 0.93, 0.0], [101.93, 3.56, 1.18, 6.48, 0.59, 0.16], [124.7, 4.04, 0.95, 6.68, 0.4, 0.2]], "hardest_pull_eV_per_Å": 4.66, "at_a_rise_of_Å": 1.11, "as_SiF_comes_clear": {"angle_from_the_normal_deg": 23, "kinetic_energy_of_its_sideways_motion_eV": 0.16, "kinetic_energy_of_its_rotation_and_vibration_eV": 0.16, "kinetic_energy_of_the_slab_eV": 0.79, "largest_move_of_an_atom_of_the_slab_Å": 1.26}}, "tests_of_the_method": {"The frozen removal energy in r²SCAN on a Γ-centred 3×3 mesh": {"eV": 6.23, "difference_eV": 0.0, "difference_%": 0.0}}, "structure": {"about": "In Å, with atoms counted from 0.", "cell": [[10.872, 0.0, 0.0], [0.0, 10.872, 0.0], [0.0, 0.0, 24.4]], "symbols": ["Si", "Si", "Si", "Si", "Si", "Si", "Si", "Si", "Si", "Si", "Si", "Si", "Si", "Si", "Si", "Si", "Si", "Si", "Si", "Si", "Si", "Si", "Si", "Si", "Si", "Si", "Si", "Si", "Si", "Si", "Si", "Si", "Si", "Si", "Si", "Si", "Si", "Si", "Si", "Si", "Si", "Si", "Si", "Si", "Si", "Si", "Si", "Si", "Si", "Si", "Si", "Si", "Si", "Si", "Si", "Si", "H", "H", "H", "H", "H", "H", "H", "H", "H", "H", "H", "H", "H", "H", "H", "H", "F", "F", "F", "F", "F", "F", "F", "F"], "positions": [[5.436, 5.436, 2.927], [8.154, 8.154, 2.927], [5.436, 0.0, 2.927], [8.154, 2.718, 2.927], [0.0, 5.436, 2.927], [2.718, 8.154, 2.927], [0.0, 0.0, 2.927], [2.718, 2.718, 2.927], [9.513, 6.795, 4.286], [1.359, 9.513, 4.286], [9.513, 1.359, 4.286], [1.359, 4.077, 4.286], [4.077, 6.795, 4.286], [6.795, 9.513, 4.286], [4.077, 1.359, 4.286], [6.795, 4.077, 4.286], [8.173, 5.416, 5.643], [0.019, 8.134, 5.643], [8.134, 0.019, 5.643], [10.852, 2.737, 5.643], [2.699, 5.455, 5.643], [5.416, 8.173, 5.643], [2.737, 10.852, 5.643], [5.455, 2.699, 5.643], [1.359, 6.795, 7.069], [4.077, 9.513, 7.069], [1.359, 1.359, 6.93], [4.077, 4.077, 6.93], [6.795, 6.795, 6.931], [9.513, 9.513, 6.931], [6.795, 1.359, 7.069], [9.512, 4.077, 7.069], [0.0, 5.436, 8.46], [2.718, 8.154, 8.461], [0.0, 0.0, 8.257], [2.718, 2.718, 8.257], [5.436, 5.435, 8.257], [8.154, 8.153, 8.258], [5.436, 0.0, 8.46], [8.154, 2.718, 8.461], [4.133, 6.738, 9.727], [6.85, 9.457, 9.727], [4.02, 1.415, 9.727], [6.738, 4.133, 9.728], [9.457, 6.85, 9.729], [1.302, 9.568, 9.728], [9.569, 1.303, 9.728], [1.415, 4.02, 9.727], [3.222, 4.932, 10.926], [5.939, 7.65, 10.926], [2.215, 0.503, 10.927], [4.931, 3.221, 10.927], [7.649, 5.939, 10.927], [10.367, 8.658, 10.928], [8.656, 10.368, 10.926], [0.505, 2.214, 10.927], [4.63, 4.63, 2.004], [6.241, 6.241, 2.004], [7.348, 7.348, 2.004], [8.959, 8.959, 2.004], [4.632, 10.068, 2.0], [6.24, 0.804, 2.0], [7.35, 1.914, 2.0], [8.958, 3.522, 2.0], [0.804, 6.24, 2.0], [10.068, 4.632, 2.0], [3.522, 8.958, 2.0], [1.914, 7.35, 2.0], [0.806, 0.806, 2.004], [10.066, 10.066, 2.004], [1.912, 1.912, 2.004], [3.523, 3.523, 2.004], [2.828, 5.325, 12.437], [5.547, 8.043, 12.438], [2.609, 0.111, 12.438], [5.322, 2.826, 12.438], [8.041, 5.548, 12.439], [10.758, 8.268, 12.44], [8.263, 10.76, 12.438], [0.113, 2.608, 12.438]], "held_atoms": [0, 1, 2, 3, 4, 5, 6, 7, 8, 9, 10, 11, 12, 13, 14, 15, 56, 57, 58, 59, 60, 61, 62, 63, 64, 65, 66, 67, 68, 69, 70, 71], "kicked_atoms": [48, 72], "direction_of_the_kick": [0, 0, 1], "moves_of_over_0.2_Å_by_the_end_of_the_trial_at_8.553_eV": {"Si 35": [0.09, 0.11, 0.18], "Si 36": [-0.11, -0.09, 0.18], "Si 40": [-0.41, -0.29, 0.1], "Si 42": [0.11, 0.17, 0.28], "Si 43": [-0.17, -0.11, 0.28], "Si 47": [0.29, 0.41, 0.1], "Si 48": [-0.1, 0.11, 4.45], "Si 49": [-0.23, -0.18, 0.07], "Si 51": [0.27, -0.27, 0.74], "Si 55": [0.16, 0.24, 0.07], "F 72": [1.06, -1.09, 4.06], "F 75": [0.9, -0.89, 0.03]}}, "run_times": ["r²SCAN relaxation in VASP (80 atoms): 290 s on 32 vCPUs (Intel Xeon).", "single point in VASP (r²SCAN), 7 runs (78 to 80 atoms): 180 to 550 s each on 32 vCPUs (AMD EPYC).", "single points of a free atom or molecule in VASP, in several spin states (r²SCAN), 4 runs (2 atoms): 29 to 92 s each on 16 vCPUs (AMD EPYC, Intel Xeon).", "a leg of a r²SCAN trajectory in VASP, 9 runs (80 atoms): 1,116 to 4,694 s each on 32 vCPUs (AMD EPYC, Intel Xeon).", "single points in VASP (r²SCAN, r²SCAN+rVV10, PBEsol, RPBE), 2 runs (78 to 80 atoms): 206 to 447 s each on 32 vCPUs (AMD EPYC).", "single points of a free atom or molecule in VASP, in several spin states (r²SCAN, r²SCAN+rVV10, PBEsol, RPBE) (2 atoms): 78 s on 16 vCPUs (AMD EPYC).", "r²SCAN single point in VASP, with Bader's charges by critic2 (80 atoms): 133 s on 32 vCPUs (AMD EPYC).", "single points in VASP (r²SCAN, HSE06), 2 runs (78 to 80 atoms): 913 to 1,823 s each on 32 vCPUs (AMD EPYC, Intel Xeon).", "single points of a free atom or molecule in VASP, in several spin states (r²SCAN, HSE06) (2 atoms): 71 s on 16 vCPUs (AMD EPYC)."]}